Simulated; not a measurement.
{"formula": "FrCuCl4", "space_group": "C2/c", "property": "band gap", "method": {"name": "HSE06, without phonons or spin–orbit coupling, but for the values that name the coupling", "program": "dft", "known_error": "In our one test on a compound with trivalent Cu, Ag or Au, the mixed-valent AgO, HSE06's gap was a few tenths of an eV narrower than the measured one, though it often overstates other metals' gaps between d levels."}, "notes": ["If this gap lies between the filled and the empty d levels of Cu, HSE06 may overstate it, since in pyrite it sets such levels over 1 eV farther apart than GW does (Zhang and Jiang, 2021, Front. Chem. 9, 747972).", "HSE06's band edges were sought on its k-mesh, at points where the ground state's bands lie at or near their edges, and where its own levels pointed to a narrower gap. So a place that symmetry doesn't fix is usually taken from those bands, and is only rough.", "The change that spin–orbit coupling makes to the gap is from HSE06 made self-consistent with it.", "Coordinates of k are in the reciprocal axes of the conventional cell.", "The remaining notes are on the crystal's structure and ground state.", "Nearly all the compounds of Fr from which the hull is built are copies of like elements' compounds, so a missing competing phase is likelier than usual.", "r²SCAN binds monovalent Cu in halides too weakly against divalent Cu and the metal, by 0.3 to 0.5 eV for each Cu atom in our tests against measurement. So it makes the real CuCl, CuBr and CuI unstable, and halides with less Cu too stable."], "caution": "The crystal's structure or ground state is in some doubt; see the notes after the results.", "values": {"band_gap_eV": 1.75, "gap_type": "indirect, but nearly direct", "valence_top_at": "near k = (1, 0.24, 0)", "conduction_bottom_at": "near k = (0.41, 0, −0.45)", "least_direct_gap_eV": 1.77, "least_direct_gap_at": "near k = (1, 0.33, 0)", "band_gap_with_spin_orbit_eV": 1.74, "least_direct_gap_with_spin_orbit_eV": 1.76}, "structure": {"cell": {"a": 14.348, "b": 6.489, "c": 7.779, "beta": 106.31}, "sites": [["Fr", "4e", 0, 0.1793, 0.25], ["Cu", "4c", 0.25, 0.25, 0], ["Cl", "8f", 0.0978, 0.3265, 0.8965], ["Cl", "8f", 0.2124, 0.0238, 0.6285]], "relaxed_in": "r²SCAN+rVV10", "starting_structure": "a guess, made by putting other elements into another crystal's structure, with its cell estimated from like compounds, by learned potentials and a fit to DFT's volumes"}, "ground_state": {"method": "r²SCAN+rVV10", "program": "dft", "energy_above_hull_meV_per_atom": 34, "band_gap_eV": 0.81, "band_gap_with_spin_orbit_eV": 0.8, "magnetic_order": "none"}, "notes_on_the_results": {"notes": ["In hindsight, the test on AgO probably shows no error of HSE06's.", "The remaining notes are on the crystal's structure and ground state.", "The crystal's relaxation moved far from the starting structure."]}, "run_times": {"this_property": ["HSE06 single point with band energies (12 atoms, 48 k-points, bands at 8 k-points): 30 s on 32 vCPUs (Intel Xeon).", "HSE06 single point with band energies (12 atoms, 15 k-points, bands at 3 k-points): 7 s on 16 vCPUs (AMD EPYC).", "HSE06+SOC single point with band energies (12 atoms, 15 k-points, bands at 3 k-points): 8.4 min on 32 vCPUs (Intel Xeon).", "Together these used 4.8 vCPU-hours."]}}